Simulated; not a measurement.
{"reaction": "[Cu(H₂O)₆]²⁺ + NH₂OH ⇌ [Cu(NH₂OH)(H₂O)₅]²⁺ + H₂O", "what": "Binding of NH₂OH, to give Cu(II) with 1 × hydroxylamine, at a net charge of +2", "ligand": {"name": "hydroxylamine", "as_a_neutral_molecule": "NH₂OH", "SMILES_without_its_movable_protons,_and_with_its_donors_numbered": "[NH2:1][O-:2]"}, "about": "An equilibrium in water at 25 °C and infinite dilution, of the sort that decides what wet etches, cleans and polishes dissolve and keep in solution. A complex here has one central atom, and is given in its lowest form found, with whatever number of bound waters that has. Ions and ligands are crossed to fill series, so many of these species would really precipitate, polymerise or react further, or form too slowly to be seen, and none of that is considered.", "series": ["Binding of NH₂OH, to give M(II) with 1 × hydroxylamine, at a net charge of +2", "Binding of L, with a charge of 0, to give Cu(II) with 1 × L, at a net charge of +2", "Binding of NH₂OH, to give Cu(II) with n × hydroxylamine, at a net charge of +2"], "method": {"solvent": "There are two models of the water, both inside a continuum. The fuller one gives each solute 12 explicit outer waters, beyond any that are bound to its centre. The other has no outer waters. The continuum has no hydrogen bonds, and hydrates small or highly charged ions too weakly, so without outer waters a reaction that neutralises charge is often too favourable by many powers of ten.", "structures": "The learned potential OrbMol-v2, with a cheap continuum and corrections from DFT, searched the number of bound waters, the donors, the protons' places, the shape and the conformation. The lowest forms were then relaxed in B3LYP-D4 by PySCF, in C-PCM water with SMD's radii, with def2-SVP on H to F, def2-TZVP on heavier atoms (less the main groups' f functions), and diffuse functions on N, chalcogens and halogens. They were ranked by their free energy in ωB97M-V, the main method, less 8 kJ/mol for each bound water, which is our estimate of its gain from outer waters. The lowest was given outer waters, as were any close second and any likely form with one or two more bound waters, which may last only among outer ones. The lowest of those was then taken, by that method and the potential's vibrations, or by DFT's own where those were in doubt. It's used in every method. The model with no outer waters uses the form from which that cluster was begun, which needn't be its own lowest. Except under its clusters, a species is described below as it is with no outer waters.", "outer_waters": "The learned potential searched about 250 arrangements of the outer waters on that form, and B3LYP-D4 relaxed the whole of the likeliest cluster in which the solute keeps its protons and ligands. Its vibrations are from one-sided differences of DFT's forces, less the potential's estimate of their anharmonic error. A solute X has the chemical potential of X(H₂O)₁₂, less that of (H₂O)₁₂ at a twelfth of the liquid's concentration. One minimum so stands for the liquid's many arrangements. Bound waters may come off as it relaxes, which leaves more than 12 outer ones, and those further ones are subtracted at water's own chemical potential. The solute's conformation isn't searched again among the waters, so it may keep an inner hydrogen bond that they would really open. A free ligand, or an ion with only water's ligands, usually has the mean of two or three independent searches. Any CCSD(T) value with outer waters is ωB97M-V's, plus what CCSD(T) changes in the reaction without them, in which each proton is for this counted as H₃O⁺ less H₂O. There is none if a species has another form among the waters.", "free_energies": "All methods share the terms for nuclear motion: a rigid rotor with B3LYP-D4's unscaled harmonic vibrations, from differences of its forces, with Grimme's free-rotor entropy for modes under about 100 cm⁻¹. Small imaginary wavenumbers, which waters' nearly free turns often give, count as real. The terms include the spin's multiplicity and the symmetry number, which for a complex and its clusters is that of its donors on the nearest ideal polyhedron, halved if it's chiral and its ligand isn't. A linear complex has the whole molecule's, if that is larger. Other forms, conformers and orbital degeneracy aren't counted. Solutes are at 1 mol/L, and water is the pure liquid.", "energies": "Final energies are single points by PySCF, in the def2-TZVPD basis with density fitting, in SMD's continuum of water at 25 °C, with SMD18's radii for Br and I and at least 2 Å for each metal. Elements past Kr have def2's scalar-relativistic core potentials, and there is no other relativity, no spin–orbit coupling and no counterpoise correction. The second continuum is C-PCM, with 1.2 times the van der Waals radii (1.32 Å for H, and at least 2.4 Å for metals) and no surface tensions. The values in a vacuum are on the same structures. There most ions with two or more negative charges don't bind their last electrons, which only the basis holds in. Open shells are unrestricted. Several fillings of the centre's open shell were tried where its levels lie close.", "water": "With outer waters, a water molecule's chemical potential is the step from (H₂O)₁₂ to (H₂O)₁₃, by the means of about 16 searches of each. Without them, it's that of one molecule in the continuum, at 55.34 mol/L.", "properties": "Charges, spins and Wiberg's bond orders are of ωB97M-V's orbitals in SMD, in intrinsic atomic orbitals that are built on the free atoms' Hartree–Fock orbitals. The frontier levels are that calculation's too, where the lowest empty one is often a diffuse state, and the dipole is about the centre of mass.", "tests": "Of 464 species that were searched again with twice the starts, 13 came out over 14 kJ/mol lower with outer waters, which is 2.5 powers of ten in a constant, and 13 as much higher. The largest fall was 25 kJ/mol. Of 925 searches of outer waters on ions that had several, 1 ended over 25 kJ/mol above their middle one, or the lower of two. Such a stray is left out, but wouldn't be noticed in a complex with a ligand, which nearly always has only one. In 189 reactions with no outer waters, ωB97M-V/def2-QZVPPD was 2.9 kJ/mol from the main method on average (4.2% of their free energies' mean size). In 189 reactions with no outer waters, ωB97M-V by Psi4 was 0.9 kJ/mol from the main method on average (1.3% of their free energies' mean size).", "runs": "The runs below include those on rival forms, whose warnings needn't apply to the forms that are used."}, "results": [{"model": "with 12 outer waters", "equation": "[Cu(H₂O)₆]²⁺ + NH₂OH ⇌ [Cu(NH₂OH)(H₂O)₅]²⁺ + H₂O", "known_error": "Against 553 binding constants that were measured, or follow from measured constants, ωB97M-V's values with 12 outer waters were 2.5 powers of ten off on average (50% of their mean size), with a mean error of +1.8. The other methods' average misses were: PBE0-D3(BJ) 3.3, r²SCAN-D4 2.9, CCSD(T) 2.5 (on 131). Between like-charged cases that differ only in the ion or the ligand, the 2741 changes were off by 67% of their measured mean size, and 92% of the 1754 of a power of ten or more had the right sign. Within one oxidation state, the 2708 changes were off by 67% of their measured mean size, and 92% of the 1736 of a power of ten or more had the right sign. The check of ωB97M-V, whose marks were 2 powers of ten, 50% and 85%, was missed. For the 270 with a ligand that we class, like this one, as binding by one donor, the mean error was +0.3, with a standard deviation of 1.9. For the 78 with this case's charges, the mean error was +2.4, with a standard deviation of 1.8. For the 59 with this ion, the mean error was +2.8, with a standard deviation of 2.0. Too few have this ligand to give an error for those.", "scatter": "Independent searches of one solute's outer waters scatter by about 6 kJ/mol, which here is a standard deviation of about 1.3 in the value.", "log₁₀ K of binding": {"ωB97M-V": 4.3, "PBE0-D3(BJ)": 6.2, "r²SCAN-D4": 5.8}, "agreement": "The 3 methods agree in sign, and span 1.9, or 44% of ωB97M-V's value. They share the structures and the model of the water, whose errors aren't in that spread."}, {"model": "with no outer waters", "equation": "[Cu(H₂O)₆]²⁺ + NH₂OH ⇌ [Cu(NH₂OH)(H₂O)₅]²⁺ + H₂O", "known_error": "Against 553 binding constants that were measured, or follow from measured constants, ωB97M-V's values with no outer waters were 9.3 powers of ten off on average (185% of their mean size), with a mean error of +9.3. The other methods' average misses were: PBE0-D3(BJ) 10.0, r²SCAN-D4 10.1, LC-ωPBE-D3(BJ) 10.4, CCSD(T) 9.1 (on 188). Between like-charged cases that differ only in the ion or the ligand, the 2741 changes were off by 121% of their measured mean size, and 93% of the 1754 of a power of ten or more had the right sign. Within one oxidation state, the 2708 changes were off by 120% of their measured mean size, and 93% of the 1736 of a power of ten or more had the right sign. The check of ωB97M-V, whose marks were 2 powers of ten, 50% and 85%, was missed. For the 270 with a ligand that we class, like this one, as binding by one donor, the mean error was +6.9, with a standard deviation of 5.1. For the 78 with this case's charges, the mean error was +4.3, with a standard deviation of 3.5. For the 59 with this ion, the mean error was +9.6, with a standard deviation of 5.4. Too few have this ligand to give an error for those.", "log₁₀ K of binding": {"ωB97M-V": 4.9, "PBE0-D3(BJ)": 6.2, "r²SCAN-D4": 6.8, "LC-ωPBE-D3(BJ)": 6.5}, "agreement": "The 4 methods agree in sign, and span 1.9, or 39% of ωB97M-V's value. They share the structures and the model of the water, whose errors aren't in that spread.", "in_another_continuum": {"ωB97M-V in C-PCM": 4.7}}], "free_energy's_parts_kJ_per_mol": {"ωB97M-V energy in a vacuum": -38.5, "ωB97M-V SMD solvation": -8.4, "B3LYP-D4 nuclear motion, with spin and symmetry": 18.7, "total with no outer waters": -28.2, "ωB97M-V change to the model with outer waters": 3.6, "total with 12 outer waters": -24.6}, "species": [{"species": "[Cu(H₂O)₆]²⁺", "spin": "doublet", "spins_tried": ["doublet"], "ωB97M-V_⟨S²⟩": 0.751, "coordination_number": 6, "shape": "octahedral", "bonds_to_the_centre": [{"donor": "H₂O", "B3LYP-D4_lengths_Å": [2.022, 2.025, 2.027, 2.028, 2.302, 2.309], "ωB97M-V_bond_orders": [0.18, 0.18, 0.18, 0.18, 0.07, 0.07]}], "ωB97M-V_charges_e": {"Cu": 1.49, "H₂O, on average": 0.09}, "ωB97M-V_spin_on_the_centre": 0.81, "most_positive_proton": {"on": "O", "ωB97M-V_charge_e": 0.442, "B3LYP-D4_bond_length_Å": 0.973}, "ωB97M-V_levels_eV": {"highest filled": -11.1, "lowest empty": -1.126}, "ωB97M-V_dipole_D": 3.8, "ωB97M-V_SMD_solvation_energy_kJ_per_mol": -919.8, "B3LYP-D4_zero_point_energy_kJ_per_mol": 385.2, "B3LYP-D4_symmetric_stretch_of_the_bonds_to_the_centre_cm⁻¹": 373, "symmetry_number": 24, "searched": {"relaxations by the learned potential": 264, "constitutions ranked by DFT": 8, "forms that DFT began to relax": 6}, "other_forms": [{"form": "[Cu(H₂O)₅]²⁺", "spin": "doublet", "shape": "square pyramidal", "donors": {"H₂O": 5}, "free_energy_above_it_with_no_outer_waters_kJ_per_mol": {"ωB97M-V": 5.5, "PBE0-D3(BJ)": 2.9, "r²SCAN-D4": 5.8, "LC-ωPBE-D3(BJ)": -0.2}}, {"form": "[Cu(H₂O)₄]²⁺", "spin": "doublet", "shape": "square planar", "donors": {"H₂O": 4}, "free_energy_above_it_with_no_outer_waters_kJ_per_mol": {"ωB97M-V": 33.1, "PBE0-D3(BJ)": 29.0, "r²SCAN-D4": 35.6, "LC-ωPBE-D3(BJ)": 23.6}}], "its_clusters_with_outer_waters": [{"hydrogen_bonds_given_to_the_outer_waters": 12, "hydrogen_bonds_taken_from_them": 5, "ωB97M-V_charge_on_them_e": 0.58, "B3LYP-D4_bonds_to_the_centre_Å": {"H₂O": [2.018, 2.023, 2.03, 2.035, 2.403, 2.435]}, "ωB97M-V_chemical_potential_less_that_with_no_outer_waters_kJ_per_mol": -25.5}, {"hydrogen_bonds_given_to_the_outer_waters": 12, "hydrogen_bonds_taken_from_them": 4, "ωB97M-V_charge_on_them_e": 0.6, "B3LYP-D4_bonds_to_the_centre_Å": {"H₂O": [1.963, 1.994, 2.066, 2.082, 2.33, 2.508]}, "ωB97M-V_chemical_potential_less_that_with_no_outer_waters_kJ_per_mol": -27.8}, {"hydrogen_bonds_given_to_the_outer_waters": 12, "hydrogen_bonds_taken_from_them": 4, "ωB97M-V_charge_on_them_e": 0.62, "B3LYP-D4_bonds_to_the_centre_Å": {"H₂O": [2.004, 2.019, 2.022, 2.033, 2.425, 2.428]}, "ωB97M-V_chemical_potential_less_that_with_no_outer_waters_kJ_per_mol": -25.9}]}, {"species": "NH₂OH", "spin": "singlet", "the_ligands'_movable_protons_are_on": {"O on N": 1}, "most_positive_proton": {"on": "O", "ωB97M-V_charge_e": 0.421, "B3LYP-D4_bond_length_Å": 0.969}, "ωB97M-V_most_negative_donor's_charge_e": -0.55, "ωB97M-V_levels_eV": {"highest filled": -10.035, "lowest empty": 1.509}, "ωB97M-V_dipole_D": 0.78, "ωB97M-V_SMD_solvation_energy_kJ_per_mol": -21.9, "B3LYP-D4_zero_point_energy_kJ_per_mol": 104.1, "symmetry_number": 1, "searched": {"relaxations by the learned potential": 132, "constitutions ranked by DFT": 2, "forms that DFT began to relax": 3}, "its_clusters_with_outer_waters": [{"hydrogen_bonds_given_to_the_outer_waters": 2, "hydrogen_bonds_taken_from_them": 2, "ωB97M-V_charge_on_them_e": -0.06, "ωB97M-V_chemical_potential_less_that_with_no_outer_waters_kJ_per_mol": 6.5}, {"hydrogen_bonds_given_to_the_outer_waters": 2, "hydrogen_bonds_taken_from_them": 2, "ωB97M-V_charge_on_them_e": -0.05, "ωB97M-V_chemical_potential_less_that_with_no_outer_waters_kJ_per_mol": 9.8}, {"hydrogen_bonds_given_to_the_outer_waters": 1, "hydrogen_bonds_taken_from_them": 2, "ωB97M-V_charge_on_them_e": -0.06, "ωB97M-V_chemical_potential_less_that_with_no_outer_waters_kJ_per_mol": 15.2}]}, {"species": "[Cu(NH₂OH)(H₂O)₅]²⁺", "spin": "doublet", "spins_tried": ["doublet"], "ωB97M-V_⟨S²⟩": 0.752, "coordination_number": 6, "shape": "octahedral", "opposite_each_other": ["H₂O and H₂O", "H₂O and H₂O", "H₂O and amine N of NH₂OH"], "bonds_to_the_centre": [{"donor": "amine N of NH₂OH", "B3LYP-D4_lengths_Å": [2.009], "ωB97M-V_bond_orders": [0.28]}, {"donor": "H₂O", "B3LYP-D4_lengths_Å": [2.014, 2.08, 2.083, 2.269, 2.367], "ωB97M-V_bond_orders": [0.17, 0.15, 0.15, 0.08, 0.06]}], "ωB97M-V_charges_e": {"Cu": 1.43, "NH₂OH": 0.12, "H₂O, on average": 0.09}, "ωB97M-V_spin_on_the_centre": 0.77, "the_ligands'_movable_protons_are_on": {"O on N": 1}, "most_positive_proton": {"on": "O", "ωB97M-V_charge_e": 0.443, "B3LYP-D4_bond_length_Å": 0.973}, "ωB97M-V_levels_eV": {"highest filled": -10.928, "lowest empty": -1.039}, "ωB97M-V_dipole_D": 5.02, "ωB97M-V_SMD_solvation_energy_kJ_per_mol": -919.3, "B3LYP-D4_zero_point_energy_kJ_per_mol": 435.8, "symmetry_number": 4, "searched": {"relaxations by the learned potential": 528, "constitutions ranked by DFT": 50, "forms that DFT began to relax": 10}, "other_forms": [{"form": "[Cu(NH₂OH)(H₂O)₄]²⁺", "spin": "doublet", "shape": "square pyramidal", "donors": {"amine N of NH₂OH": 1, "H₂O": 4}, "the_ligands'_movable_protons_are_on": {"O on N": 1}, "free_energy_above_it_with_no_outer_waters_kJ_per_mol": {"ωB97M-V": 7.2, "PBE0-D3(BJ)": 6.6, "r²SCAN-D4": 11.0, "LC-ωPBE-D3(BJ)": 3.1}}], "B3LYP-D4_harmonic_wavenumbers_cm⁻¹": "24i 28 70 76 84 95 100 107 116 119 128 172 173 195 217 221 247 252 280 305 332 346 354 378 436 459 476 489 509 631 645 654 663 685 1021 1234 1320 1504 1571 1574 1580 1597 1600 1610 3404 3434 3510 3732 3739 3740 3758 3761 3805 3810 3813 3838 3839", "B3LYP-D4_atoms_Å": "Cu 0.000 0.000 0.000; N -1.787 0.275 -0.877; O -2.684 -0.807 -0.752; H -2.251 1.110 -0.498; H -1.651 0.434 -1.882; O -0.614 1.074 1.675; O 1.747 -0.331 0.945; O 0.580 -1.189 -1.604; O -0.970 -1.908 1.009; O 0.915 1.839 -0.963; H 2.519 0.030 0.475; H 0.134 1.306 2.250; H 0.795 1.896 -1.925; H -0.035 -1.915 -1.807; H -1.149 -1.873 1.963; H 0.565 2.676 -0.619; H -2.268 -1.392 -0.073; H 1.944 -1.272 1.092; H -0.575 -2.780 0.846; H 1.441 -1.617 -1.460; H -1.067 1.915 1.492", "its_clusters_with_outer_waters": [{"hydrogen_bonds_given_to_the_outer_waters": 9, "hydrogen_bonds_taken_from_them": 3, "ωB97M-V_charge_on_them_e": 0.53, "B3LYP-D4_bonds_to_the_centre_Å": {"amine N of NH₂OH": [2.037], "H₂O": [2.011, 2.019, 2.048, 2.402, 2.46]}, "ωB97M-V_chemical_potential_less_that_with_no_outer_waters_kJ_per_mol": -21.3}], "the_first_cluster's_B3LYP-D4_atoms_Å": "Cu 0.000 0.000 0.000; N -1.760 0.752 -0.695; O -2.913 0.057 -0.258; H -1.876 1.731 -0.410; H -1.760 0.731 -1.720; O -0.159 1.239 1.623; O 1.739 -0.707 0.721; O 0.165 -1.072 -1.703; O -1.412 -1.632 1.055; O 1.251 1.742 -1.206; H 2.509 -0.487 0.129; H 0.504 1.003 2.323; H 0.894 2.019 -2.063; H -0.419 -1.878 -1.762; H -1.529 -1.571 2.032; H 1.237 2.541 -0.630; H -2.538 -0.721 0.241; H 1.769 -1.667 0.973; H -1.210 -2.576 0.868; H 1.083 -1.389 -1.913; H -1.062 1.217 2.056; O -1.669 -1.368 3.771; H -2.206 -2.024 4.241; H -0.730 -1.542 4.032; O 1.164 3.526 0.870; H 0.713 4.384 0.889; H 0.524 2.870 1.229; O 3.564 0.310 -0.939; H 4.230 0.791 -0.397; H 2.853 0.962 -1.145; O 3.338 2.815 2.520; H 4.030 2.481 1.910; H 2.634 3.171 1.934; O -0.531 -4.215 0.602; H 0.307 -3.970 1.067; H -0.926 -4.938 1.111; O -2.568 1.044 2.734; H -2.372 0.200 3.200; H -3.093 0.782 1.959; O -1.280 -3.321 -1.899; H -2.237 -3.174 -1.865; H -1.057 -3.752 -1.043; O 2.671 -1.861 -2.387; H 2.926 -2.701 -1.975; H 3.195 -1.177 -1.917; O 1.001 -1.823 4.169; H 1.320 -2.144 5.026; H 1.432 -0.948 4.029; O 5.279 1.704 0.761; H 5.851 2.358 0.328; H 5.889 1.129 1.251; O 1.654 -3.152 1.828; H 2.480 -3.651 1.921; H 1.455 -2.786 2.726; O 1.967 0.532 3.148; H 2.123 0.054 2.302; H 2.512 1.356 3.066"}], "run_times": ["a search by a learned potential (OrbMol-v2, with a cheap continuum), with single points by B3LYP-D4 in C-PCM water in PySCF, 4 runs (3 to 21 atoms): 18 to 345 s each on 8 vCPUs (AMD EPYC, Intel Xeon).", "relaxation of the likeliest forms by B3LYP-D4 in C-PCM water, in PySCF, 3 runs (15 to 21 atoms): 91 to 964 s each on 8 vCPUs (AMD EPYC).", "a search by a learned potential (OrbMol-v2, with a cheap continuum), with single points and forces by B3LYP-D4 in C-PCM water in PySCF, 3 runs (19 to 21 atoms): 230 to 418 s each on 8 vCPUs (AMD EPYC, Intel Xeon).", "relaxation of the likeliest forms by B3LYP-D4 in C-PCM water, in PySCF, 2 runs (3 to 5 atoms): 17 to 33 s each on 4 vCPUs (AMD EPYC).", "vibrations by B3LYP-D4 in C-PCM water, in PySCF, 2 runs (3 to 5 atoms): 5 to 11 s each on 4 vCPUs (AMD EPYC).", "def2-TZVPD single points in PySCF, in four functionals in SMD water, and in ωB97M-V also in C-PCM and a vacuum, 12 runs (3 to 21 atoms): 11 to 693 s each on 4 vCPUs (AMD EPYC, Intel Xeon).", "vibrations by B3LYP-D4 in C-PCM water, in PySCF, 5 runs (13 to 21 atoms): 98 to 415 s each on 16 vCPUs (AMD EPYC, Intel Xeon).", "a search of outer waters by a learned potential (OrbMol-v2, with a cheap continuum), 7 runs (41 to 57 atoms): 557 to 1,263 s each on 32 vCPUs (AMD EPYC).", "relaxation with outer waters by B3LYP-D4 in C-PCM water, in PySCF, 7 runs (41 to 57 atoms): 406 to 1,796 s each on 16 vCPUs (AMD EPYC).", "vibrations with outer waters by B3LYP-D4 in C-PCM water, in PySCF, 16 runs (41 to 57 atoms): 809 to 2,118 s each on 32 vCPUs (AMD EPYC, Intel Xeon).", "def2-TZVPD single points in PySCF, in three functionals in SMD water, 3 runs (55 atoms): 1,244 to 1,498 s each on 16 vCPUs (AMD EPYC).", "def2-TZVPD single points in PySCF, in three functionals in SMD water, 3 runs (41 atoms): 702 to 901 s each on 8 vCPUs (AMD EPYC, Intel Xeon).", "def2-TZVPD single points in PySCF, in three functionals in SMD water (57 atoms): 1,094 s on 32 vCPUs (AMD EPYC)."]}